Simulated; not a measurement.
{"material": "amorphous Al₂O₃", "defect": "In in place of Al", "method": "These results are calculated by density functional theory, in the hybrid HSE06 unless a key names another functional. The film is modelled by 6 periodic cells, with no surface, which were chosen from 8 for a low energy and a wide gap. First the learned potential PET-MAD-S 1.6 quenched them from the melt at about 60 K/ps, with springs to keep hot anions from pairing. r²SCAN then aged each by keeping whichever of over 100 local disturbances lowered it, and r²SCAN+rVV10 relaxed it to zero stress. Plain r²SCAN then relaxed its atoms once more. Each site is a random Al atom of a cell. The film only relaxes about the defect, and isn't melted or annealed with it, so an impurity that was there during growth may be bonded otherwise. Our plane-wave PAW DFT code relaxed each charge at fixed volume and spin, first in r²SCAN (500 eV) from distorted starts and from the neighbouring charges' structures, and then in HSE06 (450 eV) from the best of those, at the k-point (¼, ¼, ¼), with Γ too for the band edges. Spin–orbit coupling and zero-point motion are left out. Charged cells have Kumagai and Oba's correction, and vertical levels that of Gake et al., both in our own code, with the film's dielectric constants from perturbation theory in r²SCAN, at Γ in one to three of its cells.", "known_error": "In our tests, mostly on vacancies, H and main-group guests in oxides and nitrides, a site's thermodynamic level in HSE06 moved by 0.05 eV in VASP at the same structures (root mean square), by 0.2 in a cell four times as large, and by 0.2 with 60% more starts, which moved a mean of six sites by 0.1. Most hardly moved, and a few by 1 eV or more. Those starts moved HSE06's vertical levels by 0.4 eV, and formation energies in both HSE06 and r²SCAN by 0.2, apart from two sites in Si₃N₄. Where we compared them, HSE06's gaps of such cells lay from about 1.5 eV under measured ones (SiO₂ and AlN) to about 1 over (Nb₂O₅), so whether a level near an edge is in a real film's gap isn't settled.", "check_against_measurements": "In HSE06, eleven vertical levels in amorphous oxides were 0.9 eV from measured absorption, photoemission and detrapping energies (root mean square), which misses our bar of 0.6, though an absorption also has the attraction that these leave out. The error in a change was 1.2 eV, against 2.1 for predicting none. HSE06's thermodynamic levels in two silicate glasses failed against redox potentials in melts: under 80% of pairs were in order, and changes were worse than predicting none. A melt compensates each charge and these cells don't, and the errors follow the defect's charge, by about 1 eV for each unit.", "definitions": "A level is the Fermi level at which two relaxed charges are equal in energy, whatever barrier lies between them. A vertical level keeps the atoms of its first charge, and has no attraction between electron and hole. Each method's edges are its own highest filled and lowest empty levels of the same cell with nothing added. They can be tail states, and they and the film's own traps can lie on the miscoordinated atoms that a fast quench leaves. U is the level at which a charge gains an electron less that at which it loses one. It is given only at sites where every carrier is on or beside the defect, and the spin on the In changes in both steps with no bond between anions made or broken, so its mean needn't be the difference of the mean levels. A carrier counts as spread if under about half of it lies in a sphere of 15 atoms' volume. So small a cell can't hold a shallow, hydrogen-like state. A state with no unpaired electron is spin-restricted. Each method has its own state of each charge, which is the lowest that it found, except that one with a spread carrier has to be 0.7 eV lower to count, and one with a carrier trapped elsewhere 0.5 eV. Charges that weren't tried can be lower, as the film itself can trap further carriers. A bond is any contact within 0.45 Å of the covalent radii's sum that no third atom bridges at over 80°. Formation energies have the Fermi level at the method's own valence edge, and exchange atoms with tetragonal In and fcc Al. They leave out what the glass itself gained, where undoing the defect shows a gain. If the In held all the change, its formal valence would be the charge plus 3. An atom's spin or share is that in its Voronoi cell.", "charges_tried": ["+1", "0", "−1", "−2"], "site": "2 of 6", "place_angstrom": [7.08, 5.2, 1.77], "bonds_of_the_Al_that_was_there_in_r2scan": "O at 1.80, O at 1.81, O at 1.81, O at 1.88, O at 2.12 Å", "the_host_cells_atoms_by_number_of_bonds_in_r2scan": {"Al": {"4": 15, "5": 23, "6": 6}, "O": {"3": 53, "4": 13}}, "structure_before_relaxing_made_from_the_r2scan_host": {"lattice_angstrom": [[10.613, 0.201, -0.081], [0.205, 10.437, 0.081], [-0.082, 0.079, 10.507]], "positions_angstrom": {"Al1": [0.09, 1.56, 0.84], "Al2": [10.36, 4.73, 2.03], "Al3": [6.08, 9.12, 5.41], "Al4": [9.08, 7.19, 0.72], "Al5": [10.92, 10.19, 6.19], "Al6": [1.1, 4.56, 4.69], "Al7": [6.62, 8.23, 0.24], "Al8": [9.06, 8.56, 5.36], "Al9": [1.17, 6.33, 0.69], "Al10": [4.14, 3.89, 6.07], "Al11": [8.58, 2.74, 2.85], "Al12": [2.58, 0.48, 10.49], "Al13": [9.51, 4.34, 10.03], "Al14": [2.22, 7.5, 3.26], "Al15": [2.23, 0.08, 2.8], "Al16": [2.49, 2.92, 2.47], "Al17": [5.13, 1.25, 6.06], "Al18": [7.21, 7.86, 8.08], "Al19": [0.53, 5.56, 7.91], "Al20": [8.42, 10.6, 7.16], "Al21": [1.73, 3.21, 9.79], "Al22": [7.7, 0.56, 4.2], "Al23": [4.94, 3.39, 0.65], "Al24": [4.23, 6.46, 1.15], "Al25": [4.42, 6.78, 4.52], "Al26": [8.57, 10.39, 1.24], "Al27": [3.4, 0.84, 7.99], "Al28": [3.11, 9.39, 5.75], "Al29": [7.22, 7.48, 3.51], "Al30": [3.38, 5.25, 9.05], "Al31": [4.31, 8.61, 8.99], "Al32": [5.32, 0.55, 1.58], "Al33": [9.28, 2.84, 5.79], "Al34": [1.35, 7.0, 5.89], "Al35": [0.6, 8.96, 0.97], "Al36": [8.89, 1.88, 8.99], "Al37": [0.77, 8.59, 8.83], "Al38": [8.07, 4.79, 7.88], "Al39": [5.87, 0.5, 9.29], "Al40": [1.98, 2.05, 5.36], "Al41": [5.67, 2.74, 3.42], "Al42": [5.21, 6.2, 7.2], "Al43": [8.29, 5.3, 4.63], "O44": [8.32, 8.74, 7.01], "O45": [2.55, 9.13, 3.89], "O46": [5.61, 7.96, 4.1], "O47": [4.9, 7.86, 0.37], "O48": [7.68, 9.16, 4.2], "O49": [2.32, 1.61, 3.64], "O50": [1.3, 4.11, 2.92], "O51": [4.42, 4.56, 7.69], "O52": [2.65, 3.84, 5.13], "O53": [8.09, 3.51, 9.12], "O54": [4.93, 5.49, 5.53], "O55": [3.56, 0.18, 1.6], "O56": [6.92, 5.65, 3.52], "O57": [7.93, 7.68, 9.81], "O58": [6.89, 6.04, 7.9], "O59": [4.64, 10.19, 5.4], "O60": [0.76, 0.08, 1.77], "O61": [8.58, 7.0, 4.72], "O62": [9.1, 1.82, 7.19], "O63": [3.36, 1.94, 6.51], "O64": [9.35, 4.43, 3.54], "O65": [6.83, 9.94, 0.89], "O66": [7.57, 0.63, 8.7], "O67": [8.4, 4.39, 6.17], "O68": [5.33, 2.82, 5.15], "O69": [6.1, 9.01, 8.99], "O70": [10.71, 7.76, 10.08], "O71": [4.14, 6.87, 8.51], "O72": [3.13, 7.54, 5.64], "O73": [3.75, 6.57, 2.88], "O74": [10.49, 2.8, 9.6], "O75": [10.85, 8.54, 5.49], "O76": [1.85, 2.16, 0.93], "O77": [9.48, 8.92, 1.32], "O78": [8.15, 2.31, 4.53], "O79": [1.4, 6.33, 4.22], "O80": [1.78, 4.55, 8.55], "O81": [2.77, 6.14, 10.64], "O82": [0.5, 5.4, 6.19], "O83": [0.35, 2.83, 5.37], "O84": [1.73, 7.82, 1.67], "O85": [5.88, 7.9, 6.69], "O86": [1.59, 0.27, 5.76], "O87": [7.36, 7.29, 1.71], "O88": [10.36, 6.49, 1.81], "O89": [0.6, 4.6, 0.35], "O90": [8.48, 0.91, 2.59], "O91": [5.16, 1.19, 7.84], "O92": [9.6, 5.42, 8.55], "O93": [9.32, 0.88, 0.03], "O94": [9.36, 10.47, 5.44], "O95": [4.26, 3.12, 2.33], "O96": [1.21, 7.22, 7.77], "O97": [6.96, 3.41, 2.33], "O98": [9.81, 3.02, 1.61], "O99": [6.74, 0.37, 5.86], "O100": [2.28, 1.61, 9.1], "O101": [5.49, 5.13, 0.93], "O102": [5.94, 1.0, 3.18], "O103": [5.6, 1.76, 0.26], "O104": [8.56, 5.19, 0.74], "O105": [3.3, 9.5, 7.62], "O106": [3.5, 3.78, 10.14], "O107": [4.25, 10.33, 9.73], "O108": [1.6, 9.6, 10.1], "O109": [10.49, 9.99, 7.86], "In110": [7.08, 5.2, 1.77]}}, "gap_in_hse06_ev": 5.55, "gap_in_r2scan_ev": 4.45, "levels": [{"charges": "+1/0", "above_valence_edge_in_hse06_ev": 0.95, "below_conduction_edge_in_hse06_ev": 4.6, "above_valence_edge_in_r2scan_ev": 0.22, "notes_on_hse06": ["Here a carrier lies mainly on the film's atoms beyond the defect's first neighbours at charge +1, in a trap that the film has anyway or that the defect made."]}, {"charges": "0/−1", "above_valence_edge_in_hse06_ev": 5.14, "below_conduction_edge_in_hse06_ev": 0.42, "above_valence_edge_in_r2scan_ev": 4.22}, {"charges": "−1/−2", "above_valence_edge_in_hse06_ev": 3.98, "below_conduction_edge_in_hse06_ev": 1.57, "above_valence_edge_in_r2scan_ev": 3.15}, {"charges": "0/−2", "above_valence_edge_in_hse06_ev": 4.56, "below_conduction_edge_in_hse06_ev": 0.99, "above_valence_edge_in_r2scan_ev": 3.68}], "vertical_levels": [{"from_charge": "−1", "to_charge": "0", "above_valence_edge_in_hse06_ev": 3.28, "below_conduction_edge_in_hse06_ev": 2.27}, {"from_charge": "−1", "to_charge": "−2", "above_valence_edge_in_hse06_ev": 6.06, "below_conduction_edge_in_hse06_ev": -0.5, "notes_on_hse06": ["Here it lies within the conduction band."]}, {"from_charge": "−2", "to_charge": "−1", "above_valence_edge_in_hse06_ev": 1.88, "below_conduction_edge_in_hse06_ev": 3.67}], "u_by_charge_in_hse06_ev": {"−1": -1.16}, "states_in_hse06": [{"charge": "+1", "unpaired_electrons": 1, "carriers": "some trapped elsewhere in the film", "lowest_of_the_charges_tried_at_fermi_levels": "below 0.95 eV", "formation_energy_in_r2scan_ev": 3.93, "correction_included_in_hse06_ev": 0.41, "bonds_of_the_added_In": "O at 2.00, O at 2.03, O at 2.06, O at 2.16, O at 2.22 Å", "atoms_with_most_spin": [{"atom": "O72", "spin": 0.8, "from_the_added_atom_angstrom": 6.6, "bonds": "Al at 1.81, Al at 1.82 Å"}], "unpaired_electrons_tried_in_either_method": [1], "starts": {"HSE06": 3, "r²SCAN": 12}, "largest_force_ev_per_angstrom": 0.021, "relaxed_positions_of_atoms_that_moved_over_0.15_angstrom": {"Al4": [9.21, 7.22, 0.64], "Al13": [9.62, 4.34, 9.91], "Al14": [2.53, 7.45, 3.23], "Al23": [4.82, 3.3, 0.58], "Al24": [4.25, 6.41, 0.94], "Al25": [5.08, 6.34, 4.05], "Al29": [7.31, 7.62, 3.46], "Al41": [5.56, 2.63, 3.4], "O45": [2.71, 9.07, 3.94], "O54": [4.76, 5.55, 5.51], "O56": [6.71, 5.7, 3.67], "O64": [9.1, 4.52, 3.35], "O72": [2.95, 7.72, 6.04], "O73": [3.96, 6.44, 2.71], "O79": [1.79, 6.38, 4.35], "O97": [6.89, 3.25, 2.38], "O101": [5.37, 5.02, 0.66], "O104": [8.83, 5.28, 0.57], "In110": [7.15, 5.15, 1.63]}}, {"charge": "0", "unpaired_electrons": 0, "lowest_of_the_charges_tried_at_fermi_levels": "above 0.95 eV and below 4.56 eV", "formation_energy_in_r2scan_ev": 4.15, "bonds_of_the_added_In": "O at 2.00, O at 2.03, O at 2.07, O at 2.15, O at 2.22 Å", "unpaired_electrons_tried_in_either_method": [0], "starts": {"HSE06": 1, "r²SCAN": 14}, "largest_force_ev_per_angstrom": 0.027, "relaxed_positions_of_atoms_that_moved_over_0.15_angstrom": {"Al13": [9.61, 4.36, 9.91], "Al14": [2.47, 7.48, 3.38], "Al25": [5.03, 6.43, 4.15], "Al29": [7.32, 7.63, 3.47], "Al41": [5.53, 2.62, 3.41], "O56": [6.68, 5.76, 3.69], "O64": [9.05, 4.52, 3.36], "O73": [3.92, 6.48, 2.8], "O84": [1.84, 7.76, 1.76], "O97": [6.86, 3.26, 2.41], "O101": [5.34, 5.05, 0.73], "O104": [8.78, 5.28, 0.56]}}, {"charge": "−1", "unpaired_electrons": 1, "carriers": "on or beside the defect", "formation_energy_in_r2scan_ev": 8.37, "correction_included_in_hse06_ev": -0.01, "bonds_of_the_added_In": "O at 2.06, O at 2.13, O at 2.13, O at 2.31, O at 2.37 Å", "atoms_with_most_spin": [{"atom": "In110", "spin": 0.33}, {"atom": "O101", "spin": 0.16, "from_the_added_atom_angstrom": 2.1, "bonds": "Al at 1.77, Al at 1.85, In at 2.13 Å"}], "other_minima": [{"uncorrected_energy_over_this_in_hse06_ev": 0.32, "unpaired_electrons": 1}], "unpaired_electrons_tried_in_either_method": [1], "starts": {"HSE06": 2, "r²SCAN": 18}, "largest_force_ev_per_angstrom": 0.016, "relaxed_positions_of_atoms_that_moved_over_0.15_angstrom": {"Al14": [2.5, 7.45, 3.38], "Al23": [4.77, 3.26, 0.5], "Al24": [4.28, 6.38, 1.0], "Al25": [5.1, 6.36, 4.09], "Al29": [7.37, 7.6, 3.51], "Al35": [0.71, 8.88, 1.08], "Al41": [5.54, 2.63, 3.38], "O56": [6.79, 5.77, 3.81], "O64": [9.2, 4.48, 3.48], "O72": [3.02, 7.61, 5.75], "O73": [3.92, 6.42, 2.79], "O84": [1.85, 7.75, 1.77], "O87": [7.56, 7.51, 1.76], "O97": [6.89, 3.29, 2.44], "O100": [2.17, 1.5, 9.07], "O101": [5.24, 4.96, 0.3], "O104": [8.78, 5.25, 0.65], "O106": [3.34, 3.6, 10.02], "In110": [6.94, 5.23, 1.56]}}, {"charge": "−2", "unpaired_electrons": 0, "carriers": "on or beside the defect", "lowest_of_the_charges_tried_at_fermi_levels": "above 4.56 eV", "formation_energy_in_r2scan_ev": 11.52, "correction_included_in_hse06_ev": 0.51, "bonds_of_the_added_In": "O at 2.16, O at 2.32, O at 2.47, Al at 2.70 Å", "unpaired_electrons_tried_in_either_method": [0, 2], "starts": {"HSE06": 1, "r²SCAN": 30}, "largest_force_ev_per_angstrom": 0.034, "relaxed_positions_of_atoms_that_moved_over_0.15_angstrom": {"Al3": [5.97, 8.98, 5.18], "Al10": [4.15, 3.98, 5.88], "Al11": [8.42, 2.8, 2.73], "Al13": [9.73, 4.34, 9.92], "Al19": [0.76, 5.5, 7.94], "Al21": [1.94, 3.29, 9.96], "Al23": [5.14, 3.56, 0.97], "Al24": [4.11, 6.57, 1.14], "Al25": [5.14, 6.09, 3.54], "Al29": [7.36, 7.46, 3.41], "Al30": [3.53, 5.3, 9.05], "Al38": [8.33, 4.81, 7.7], "Al41": [5.64, 2.58, 3.47], "Al42": [4.49, 6.59, 6.67], "O45": [2.48, 9.14, 4.04], "O46": [5.66, 7.85, 3.83], "O51": [4.24, 4.83, 7.41], "O52": [2.66, 3.68, 5.01], "O53": [8.23, 3.54, 8.98], "O54": [4.64, 5.53, 5.14], "O56": [6.87, 5.7, 3.74], "O58": [7.15, 6.01, 7.91], "O61": [8.76, 7.0, 4.59], "O64": [9.25, 4.39, 3.42], "O67": [8.53, 4.38, 6.04], "O72": [3.06, 7.58, 5.98], "O73": [3.66, 6.77, 2.8], "O80": [1.95, 4.5, 8.62], "O81": [2.73, 6.3, 10.54], "O82": [0.7, 5.34, 6.24], "O85": [5.85, 7.81, 6.53], "O87": [7.5, 7.49, 1.68], "O92": [9.83, 5.34, 8.44], "O95": [4.2, 2.92, 2.45], "O97": [6.75, 3.22, 2.28], "O100": [2.4, 1.67, 9.23], "O101": [5.13, 5.27, 1.77], "O102": [5.9, 0.83, 3.23], "O104": [8.79, 5.3, 0.42], "O106": [3.68, 3.93, 10.29], "In110": [6.83, 5.12, -0.46]}}]}